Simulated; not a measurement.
{"formula": "Rb2PtF4", "space_group": "P4/mmm", "property": "orbital make-up of the electronic states", "method": {"name": "r²SCAN, with Löwdin's projections of the states", "program": "our DFT code", "known_error": "In our tests on 61 crystals, our DFT code and VASP agreed within 0.05 eV on a centre and 1 point on a share nine times in ten, but another choice of orbitals often changes a share by 10 to 60% of itself, and typically moves a centre by 0.1 eV, or by 0.3 for an early metal's d and 0.7 for a metal's p."}, "notes": ["Our DFT code projects the states on free atoms' orbitals, made orthogonal by Löwdin's method, and our own script averages over energy, so counts and shares are approximate.", "A shell's centre is the mean energy of the middle 80% of its filled states, over all its element's atoms, and its marks are the means around their 10% and 90% points. Its count includes its share of the bonds, so a formally empty shell has one too.", "What a shell has below the lowest energy that is counted, as in the 2s bands of N, O and F, is left out, so its count can be short.", "Energies are from the valence-band top, and states are counted down to −12 eV, or −17 for Rb 4p. A shell may have gaps between its marks, so its centre is a mean and needn't be a level. Weight in a distant band can pull a mark far out, and the centre too.", "The shares of the highest filled and the lowest empty state are means over any states that are degenerate with them. Those within 0.3 eV can differ, since a flatter band nearby can outweigh that state.", "The rest of the states lies in shells that aren't named, such as most elements' outer s, or in no orbital, as between the atoms. Most metals' empty p shells aren't projected on, so their neighbours' counts and shares take in part of that weight.", "These states are calculated without spin–orbit coupling, which would split Pt 5d and Rb 4p.", "The remaining notes are on the crystal's structure and ground state.", "In our tests on compounds of Rh, Ir, Pd, Pt or Au with oxygen or a halogen, the gap in r²SCAN was typically 30 to 50% narrower than HSE06's, which may itself be too wide.", "With spin–orbit coupling a gap in r²SCAN is usually too narrow, so it needn't be nearer the real one than the gap without."], "values": {"filled_shells": {"Rb 4p": {"electrons_per_atom": 6.0, "centre_eV": -9.84, "lower_mark_eV": -10.1, "upper_mark_eV": -9.5}, "Pt 5d": {"electrons_per_atom": 8.3, "centre_eV": -1.66, "lower_mark_eV": -6.0, "upper_mark_eV": -0.4}, "F 2p": {"electrons_per_atom": 5.7, "centre_eV": -4.53, "lower_mark_eV": -6.3, "upper_mark_eV": -2.8}}, "shares_within_0.3_eV_of_the_valence_band_top_percent": {"Pt 5d": 81, "F 2p": 5, "the rest": 15}, "shares_within_0.3_eV_of_the_conduction_band_bottom_percent": {"Pt 5d": 63, "F 2p": 31, "the rest": 5}, "shares_of_the_highest_filled_state_percent": {"Pt 5d": 82, "F 2p": 5, "the rest": 14}, "shares_of_the_lowest_empty_state_percent": {"Pt 5d": 63, "F 2p": 30, "the rest": 8}}, "structure": {"cell": {"a": 6.255, "c": 3.741}, "sites": [["Rb", "2e", 0, 0.5, 0.5], ["Pt", "1a", 0, 0, 0], ["F", "4j", 0.2245, 0.2245, 0]], "relaxed_in": "r²SCAN", "starting_structure": "a calculated one from the Alexandria database"}, "ground_state": {"method": "r²SCAN", "program": "our DFT code", "energy_above_hull_meV_per_atom": 44, "magnetic_order": "none"}, "notes_on_the_results": {"notes": ["The highest energy at which Rb 4p holds most of the states is −9.45 eV, and the next band begins 2.80 eV above that."]}, "run_times": {"this_property": ["Our DFT code, r²SCAN single point with density of states (7 atoms, 112 k-points, 1,215-point k-mesh for the density of states): 23 s on 4 vCPUs (Intel Xeon)."]}}